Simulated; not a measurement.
{"material": "amorphous Sr₀.₉Lu₀.₁O₁.₀₅ on 4H-SiC", "family": "amorphous insulators on GaN and silicon carbide", "design": {"channel": "4H-SiC", "host": "Sr", "guest": "Lu", "share": 0.1, "nitrogen": 0}, "what": "one cell of amorphous Sr₀.₉Lu₀.₁O₁.₀₅", "formula": "Lu4Sr40O46", "method": "Quenched from the melt with the learned potential PET-MAD, which also gave the vibrations, and relaxed with its cell in r²SCAN (our DFT code). The gap with vibrations is from one snapshot, so its difference from the gap at rest is noisy. A gap is at Γ. It passes over one filled level for every 20 anions, and up to as many empty ones that are spread over fewer than ten atoms. Our DFT code is version 0.2.0, and VASP is version 6.6.1, in our patched build r10. PET-MAD gives forces in two ways, as the gradient of its energy and by a quicker direct prediction, which needn't agree with it. This cell was quenched with the gradient, and the glasses in the method's own check against measurements with the direct forces. The optical permittivity is from r²SCAN in VASP.", "check_against_measurements": {"summary": "Barriers for holes were compared with 18 photoemission values from three groups, mostly of simple oxides on GaN. A change of insulator within one group's values was 0.63 eV off, against 1.03 eV for predicting no change, but among the metal oxides alone it was hardly better than predicting no change. Barriers for electrons failed the same check (1.6 eV off, no better than no change), and oxynitrides, the interface's own dipole and the other properties are unchecked.", "properties": {"barrier for holes": {"bar": "missed, with an error in a change of 0.63 eV, where 0.5 was allowed and predicting no change gives 1.03", "least_change_taken_as_resolved": "0.65 eV"}}, "failed": {"barrier for electrons": "an error in a change of 1.63 eV, against a bar of 0.50 and 1.60 for predicting no change"}}, "known_limit": "Against 12 measured cases on GaN and SiC, ten of this method's conduction edges were within about 0.8 eV, as often high as low. MgO's was about 3 eV too low, and that of an oxide of Al and Ti 1.5 eV too high. So a change in the barrier for electrons between insulators was no better than predicting none.", "caveats": ["By our own rule, a cell is partly crystallised if its cations' strongest Bragg peak is over half a perfect crystal's. Glassy ones have 0.15 to 0.4 of it, and some lie between.", "The hybrid's gaps of these glasses can miss those of real films by about 2 eV either way. Silica's is 9.9 eV against a measured 8.9 (Afanas'ev and Stesmans, 2000), and MgO's barriers on GaN are 2.3 eV for holes and 0.1 for electrons, against a measured 1.2 and 2.8 (Supardan and colleagues, 2019)."], "quench_ps": 13.8, "partly_crystallised": false, "density_g_cm3": 4.726, "optical_permittivity_zz": 3.383, "gap_ev": {"r2scan": 2.747, "hse06": 3.652, "dielectric_dependent_pbe0": 4.758, "dielectric_dependent_pbe0_with_vibrations": 4.605}, "cations": {"Lu": {"anions_around": 5.0, "median_bond_angstrom": 2.162}, "Sr": {"anions_around": 5.0, "median_bond_angstrom": 2.5}}, "largest_force_left_ev_angstrom": 0.05, "structure_from_learned_potential": {"lattice_angstrom": [[12.08, 0.0, 0.0], [0.0, 12.08, 0.0], [0.0, 0.0, 12.08]], "sites_fractional": [["Sr", 0.2009, 0.3593, 0.2977], ["Sr", 0.405, 0.8968, 0.1435], ["Sr", 0.8373, 0.8099, 0.1084], ["O", 0.5298, 0.1543, 0.7661], ["O", 0.8494, 0.4334, 0.5255], ["O", 0.2492, 0.2006, 0.9145], ["O", 0.3549, 0.07, 0.5327], ["O", 0.3265, 0.3354, 0.4605], ["Lu", 0.5993, 0.1027, 0.1257], ["O", 0.7507, 0.9982, 0.1298], ["Sr", 0.3271, 0.5661, 0.1417], ["O", 0.4473, 0.4228, 0.7288], ["O", 0.3453, 0.7813, 0.3039], ["O", 0.0067, 0.3638, 0.9214], ["Sr", 0.7232, 0.1529, 0.7934], ["O", 0.749, 0.7822, 0.9406], ["O", 0.1349, 0.3274, 0.68], ["O", 0.5934, 0.3015, 0.4897], ["O", 0.2579, 0.1553, 0.26], ["Sr", 0.8857, 0.0302, 0.6035], ["O", 0.1865, 0.8219, 0.4988], ["O", 0.0778, 0.914, 0.2708], ["Sr", 0.5273, 0.7244, 0.3639], ["Sr", 0.1061, 0.2568, 0.0465], ["Sr", 0.6012, 0.6647, 0.0711], ["O", 0.0328, 0.2933, 0.3788], ["O", 0.6779, 0.4838, 0.0119], ["Sr", 0.59, 0.8881, 0.8843], ["Sr", 0.992, 0.8401, 0.4372], ["Sr", 0.2233, 0.9416, 0.6494], ["O", 0.4624, 0.7761, 0.0052], ["Sr", 0.1607, 0.2133, 0.5204], ["O", 0.7487, 0.3934, 0.2334], ["Lu", 0.2587, 0.6719, 0.4326], ["Sr", 0.7044, 0.9374, 0.3305], ["O", 0.7098, 0.9604, 0.7173], ["Lu", 0.844, 0.1027, 0.03], ["Sr", 0.5278, 0.9742, 0.6126], ["O", 0.4518, 0.4014, 0.0217], ["Sr", 0.4539, 0.6368, 0.7015], ["O", 0.0753, 0.0766, 0.6297], ["Sr", 0.4785, 0.4445, 0.4092], ["O", 0.9555, 0.6046, 0.7965], ["O", 0.6495, 0.623, 0.7137], ["O", 0.8573, 0.0485, 0.4115], ["Sr", 0.4388, 0.1643, 0.3649], ["Sr", 0.8439, 0.3749, 0.0514], ["O", 0.529, 0.0094, 0.261], ["O", 0.2017, 0.5666, 0.3036], ["O", 0.1324, 0.8584, 0.8073], ["Sr", 0.8005, 0.2887, 0.3963], ["Sr", 0.7387, 0.7768, 0.6258], ["O", 0.2237, 0.3971, 0.0987], ["Sr", 0.264, 0.4625, 0.6235], ["Sr", 0.0089, 0.5016, 0.4316], ["Sr", 0.3817, 0.0673, 0.853], ["O", 0.7072, 0.2016, 0.0008], ["Sr", 0.2548, 0.9526, 0.3607], ["O", 0.4202, 0.8815, 0.755], ["Sr", 0.8003, 0.5865, 0.2603], ["O", 0.5288, 0.247, 0.2009], ["O", 0.9277, 0.8384, 0.628], ["Sr", 0.0089, 0.1064, 0.2898], ["Sr", 0.4472, 0.2534, 0.6197], ["Sr", 0.2973, 0.4117, 0.885], ["O", 0.197, 0.6793, 0.05], ["Sr", 0.088, 0.713, 0.2081], ["O", 0.4113, 0.6106, 0.5018], ["Sr", 0.3585, 0.2327, 0.092], ["Sr", 0.951, 0.4156, 0.723], ["Sr", 0.0857, 0.6995, 0.6844], ["O", 0.7594, 0.3545, 0.774], ["Sr", 0.9338, 0.8738, 0.8257], ["Sr", 0.0604, 0.5613, 0.9641], ["O", 0.908, 0.0696, 0.872], ["O", 0.9444, 0.6743, 0.3524], ["O", 0.6898, 0.7532, 0.2273], ["O", 0.2619, 0.5936, 0.7899], ["Sr", 0.6808, 0.4429, 0.6199], ["O", 0.1449, 0.5847, 0.5387], ["O", 0.9152, 0.6179, 0.0943], ["O", 0.9397, 0.1968, 0.1288], ["Sr", 0.2837, 0.7627, 0.8958], ["Sr", 0.7749, 0.5982, 0.8688], ["Lu", 0.589, 0.4054, 0.1472], ["O", 0.4763, 0.0462, 0.0211], ["Sr", 0.0806, 0.1772, 0.8002], ["O", 0.6188, 0.8459, 0.4875], ["O", 0.523, 0.5424, 0.2343], ["Sr", 0.58, 0.3614, 0.8737]]}, "structure_after_r2scan": {"lattice_angstrom": [[11.698, 0.031, 0.558], [0.031, 11.743, 0.115], [0.558, 0.115, 12.665]], "sites_fractional": [["Sr", 0.2077, 0.3601, 0.325], ["Sr", 0.3276, 0.8459, 0.1061], ["Sr", 0.8211, 0.8098, 0.0925], ["O", 0.5339, 0.1867, 0.7894], ["O", 0.7798, 0.5068, 0.4671], ["O", 0.2476, 0.1765, 0.9228], ["O", 0.384, 0.0755, 0.5635], ["O", 0.3483, 0.3454, 0.4654], ["Lu", 0.5672, 0.0664, 0.1518], ["O", 0.7444, 0.9974, 0.1465], ["Sr", 0.305, 0.5313, 0.126], ["O", 0.4631, 0.4398, 0.7138], ["O", 0.3449, 0.7619, 0.2741], ["O", 0.0216, 0.4154, 0.9359], ["Sr", 0.7309, 0.1602, 0.8252], ["O", 0.7692, 0.7676, 0.9277], ["O", 0.1835, 0.3172, 0.7047], ["O", 0.6102, 0.2814, 0.4937], ["O", 0.2341, 0.1511, 0.3454], ["Sr", 0.881, 0.0352, 0.5937], ["O", 0.2136, 0.8247, 0.4846], ["O", 0.117, 0.9229, 0.2514], ["Sr", 0.5191, 0.7784, 0.3596], ["Sr", 0.0873, 0.2636, 0.0304], ["Sr", 0.5785, 0.6505, 0.088], ["O", 0.0157, 0.312, 0.4141], ["O", 0.6774, 0.4829, 0.0073], ["Sr", 0.6049, 0.8183, 0.8373], ["Sr", 0.0189, 0.8703, 0.4311], ["Sr", 0.2505, 0.938, 0.6333], ["O", 0.4608, 0.7553, 0.9765], ["Sr", 0.1654, 0.214, 0.5336], ["O", 0.7146, 0.4046, 0.2387], ["Lu", 0.2625, 0.6652, 0.4106], ["Sr", 0.7366, 0.9347, 0.3349], ["O", 0.7268, 0.9805, 0.7359], ["Lu", 0.8272, 0.1271, 0.0598], ["Sr", 0.562, 0.9776, 0.6157], ["O", 0.431, 0.3849, 0.0114], ["Sr", 0.4616, 0.652, 0.6681], ["O", 0.0726, 0.0668, 0.6336], ["Sr", 0.5181, 0.4506, 0.3896], ["O", 0.9611, 0.6088, 0.7797], ["O", 0.6543, 0.646, 0.7134], ["O", 0.8829, 0.0427, 0.4072], ["Sr", 0.4469, 0.1706, 0.3923], ["Sr", 0.8556, 0.4262, 0.0826], ["O", 0.5204, 0.9885, 0.3022], ["O", 0.171, 0.5683, 0.3021], ["O", 0.1314, 0.8793, 0.8041], ["Sr", 0.7962, 0.2972, 0.38], ["Sr", 0.7803, 0.7159, 0.5571], ["O", 0.1988, 0.3538, 0.1407], ["Sr", 0.2814, 0.4734, 0.6065], ["Sr", 0.9958, 0.5219, 0.4322], ["Sr", 0.4082, 0.0553, 0.874], ["O", 0.6772, 0.2113, 0.0286], ["Sr", 0.2881, 0.9554, 0.3399], ["O", 0.4297, 0.8686, 0.739], ["Sr", 0.7852, 0.5991, 0.2884], ["O", 0.5011, 0.2241, 0.2085], ["O", 0.9302, 0.8355, 0.6126], ["Sr", 0.0362, 0.1264, 0.2904], ["Sr", 0.4475, 0.2535, 0.6328], ["Sr", 0.2855, 0.3937, 0.8513], ["O", 0.1996, 0.6951, 0.0451], ["Sr", 0.0745, 0.7172, 0.2096], ["O", 0.4185, 0.6167, 0.4803], ["Sr", 0.3427, 0.2178, 0.0939], ["Sr", 0.9903, 0.406, 0.7541], ["Sr", 0.0936, 0.7114, 0.6686], ["O", 0.7802, 0.3616, 0.7628], ["Sr", 0.9024, 0.8773, 0.8047], ["Sr", 0.0504, 0.6145, 0.9464], ["O", 0.9107, 0.0805, 0.9115], ["O", 0.9202, 0.7165, 0.3682], ["O", 0.6744, 0.749, 0.2251], ["O", 0.2535, 0.6004, 0.7709], ["Sr", 0.6758, 0.4294, 0.62], ["O", 0.14, 0.5801, 0.5321], ["O", 0.9178, 0.6239, 0.1165], ["O", 0.925, 0.2231, 0.1527], ["Sr", 0.289, 0.7608, 0.8711], ["Sr", 0.7721, 0.5797, 0.8473], ["Lu", 0.581, 0.3719, 0.1296], ["O", 0.4359, 0.0245, 0.0589], ["Sr", 0.1012, 0.0931, 0.8155], ["O", 0.6424, 0.8432, 0.4923], ["O", 0.4836, 0.5055, 0.2099], ["Sr", 0.5718, 0.3757, 0.8698]]}, "run_times": ["r²SCAN and HSE06 on the channel's crystal in our DFT code (8 atoms): 8 s on 16 vCPUs (Intel Xeon).", "melt and quench of the insulator on the channel with PET-MAD, 10 runs (270 atoms): 503 to 1,944 s each on 16 vCPUs (AMD EPYC, Intel Xeon).", "r²SCAN relaxation of the stack in our DFT code, 10 runs (366 atoms): 303 to 903 s each on 16 vCPUs (Intel Xeon).", "melt, quench and vibrations of the glass with PET-MAD, on its energy's gradient, 6 runs (90 atoms): 2,316 to 3,714 s each on 4 vCPUs (AMD EPYC).", "r²SCAN relaxation of the glass in our DFT code, 6 runs (90 atoms): 124 to 585 s each on 16 vCPUs (AMD EPYC, Intel Xeon).", "levels of the glass in our DFT code, once with HSE06 and twice with dielectric-dependent PBE0, 6 runs (90 atoms): 241 to 512 s each on 16 vCPUs (AMD EPYC, Intel Xeon)."]}